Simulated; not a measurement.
{"formula": "HfNbMn", "space_group": "Imma", "property": "Bader charges", "method": {"name": "r²SCAN, with Bader's analysis of the density", "program": "our DFT code", "known_error": "In our tests on over 100 crystals, our DFT code's and VASP's mean charges of an element differed by 0.01 e in the median, and by about 0.3 e at most, in perchlorates, where our DFT code's match a calculation with all the electrons."}, "notes": ["A Bader charge is not an oxidation state: in a salt it's usually smaller, and in an alloy it also counts how the atoms share the space.", "Our own script averages the atoms' charges, and gives any maximum of the density on a bond between two like atoms of a non-metal or metalloid to those atoms.", "Electrons between the atoms, as in an electride, count as an atom's unless the density has a maximum there.", "The values leave out spin–orbit coupling.", "The remaining notes are on the crystal's structure and ground state.", "r²SCAN can give a metal moments that are too large, or that the real one lacks, and can choose the wrong order."], "structure": {"cell": {"a": 5.249, "b": 5.33, "c": 7.629}, "sites": [["Hf", "4e", 0, 0.25, 0.6236], ["Nb", "4a", 0, 0, 0], ["Mn", "4c", 0.25, 0.25, 0.25]], "relaxed_in": "r²SCAN", "starting_structure": "a calculated one from the Alexandria database"}, "values": {"mean_charges_e": {"Hf": 1.11, "Nb": -0.41, "Mn": -0.7}, "mean_basin_volumes_Å3": {"Hf": 16.6, "Nb": 19.7, "Mn": 17.0}}, "ground_state": {"method": "r²SCAN", "program": "our DFT code", "energy_above_hull_meV_per_atom": 50, "magnetic_order": "antiferromagnetic"}, "run_times": {"this_property": ["Our DFT code, r²SCAN single point with Bader charges (12 atoms, 420 k-points, spin-polarised): 41 s on 16 vCPUs (AMD EPYC)."]}}